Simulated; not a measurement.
{"formula": "KEuPd4", "space_group": "F-43m", "property": "orbital make-up of the electronic states", "method": {"name": "r²SCAN, with Löwdin's projections of the states", "program": "our DFT code", "known_error": "In our tests on 61 crystals, our DFT code and VASP agreed within 0.05 eV on a centre and 1 point on a share nine times in ten, but another choice of orbitals often changes a share by 10 to 60% of itself, and typically moves a centre by 0.1 eV, or by 0.3 for an early metal's d and 0.7 for a metal's p."}, "notes": ["Our DFT code projects the states on free atoms' orbitals, made orthogonal by Löwdin's method, and our own script averages over energy, so counts and shares are approximate.", "A shell's centre is the mean energy of the middle 80% of its filled states, over all its element's atoms, and its marks are the means around their 10% and 90% points. Its count includes its share of the bonds, so a formally empty shell has one too.", "Energies are from the Fermi level, and states are counted down to −12 eV, or −17 for K 3p and Eu 5d. A shell may have gaps between its marks, so its centre is a mean and needn't be a level. Weight in a distant band can pull a mark far out, and the centre too.", "Densities of states are of both spins, and are converged to about 5%, except beside narrow peaks and in dips. Those at the Fermi level are averaged over about 0.1 eV, so beside a steep edge they take in its tail.", "The empty d shell of K isn't projected on, though those of Ca, Sr and Ba are. So the other atoms' figures take in part of that weight, and can read up to about a fifth higher than they would beside one of those three.", "The rest of the states lies in shells that aren't named, such as most elements' outer s, or in no orbital, as between the atoms. Most metals' empty p shells aren't projected on, so their neighbours' counts and shares take in part of that weight.", "The d shell of Eu is wide enough to take in part of the neighbours' states, so its weight in the filled states and at the Fermi level can be too high.", "These states are calculated without spin–orbit coupling, which would split Eu 4f.", "The remaining notes are on the crystal's structure and ground state.", "r²SCAN puts Eu's filled 4f levels too high, which narrows the gap of a compound of divalent Eu or closes it, and its volume can be 5% too small.", "r²SCAN can choose the wrong magnetic order in a metal."], "caution": "The crystal's structure or ground state is in some doubt; see the notes after the results.", "values": {"filled_shells": {"K 3p": {"electrons_per_atom": 5.9, "centre_eV": -14.31, "lower_mark_eV": -14.3, "upper_mark_eV": -14.3}, "Eu 5d": {"electrons_per_atom": 1.6, "centre_eV": -2.38, "lower_mark_eV": -4.9, "upper_mark_eV": -0.8}, "Eu 4f": {"electrons_per_atom": 6.9, "centre_eV": -0.16, "lower_mark_eV": -0.4, "upper_mark_eV": -0.1}, "Pd 4d": {"electrons_per_atom": 9.4, "centre_eV": -2.38, "lower_mark_eV": -3.8, "upper_mark_eV": -1.0}}, "states_at_the_fermi_level_per_eV_per_atom": 1.19, "mean_states_per_eV_per_atom_in_ranges_from_the_fermi_level": {"−1.5 to 0 eV": 2.0, "−0.3 to 0 eV": 4.09, "0 to 0.3 eV": 0.43, "0 to 1.5 eV": 0.31}, "shares_at_the_fermi_level_percent": {"Eu 4f": 71, "Pd 4d": 24, "Eu 5d": 2, "the rest": 3}, "states_at_the_fermi_level_per_eV_per_atom_of_its_element": {"Eu 5d": 0.12, "Eu 4f": 5.06, "Pd 4d": 0.42}}, "structure": {"cell": {"a": 7.779}, "sites": [["K", "4a", 0, 0, 0], ["Eu", "4c", 0.25, 0.25, 0.25], ["Pd", "16e", 0.6248, 0.6248, 0.6248]], "relaxed_in": "r²SCAN", "starting_structure": "a calculated one from the Open Quantum Materials Database"}, "ground_state": {"method": "r²SCAN", "program": "our DFT code", "energy_above_hull_meV_per_atom": 0, "magnetic_order": "ferromagnetic", "kind_of_order_is_decided_in_this_method": false}, "notes_on_the_results": {"notes": ["Within 1.5 eV of the Fermi level the density of states, per eV and atom and averaged over about 0.1 eV, is highest (5.19) at −0.15 eV. It stays above half of that from −0.28 to −0.03 eV. Within 1.5 eV of the Fermi level it is lowest (0.10) at +0.40 eV.", "The remaining notes are on the crystal's structure and ground state.", "The magnetic order is undecided, since the lowest states are too close to rank with confidence."]}, "run_times": {"this_property": ["Our DFT code, r²SCAN single point with density of states, 2 runs (6 atoms, 15×15×15 k-mesh for the density of states, spin-polarised): 30 s (8×8×8 k-mesh) and 59 s (12×12×12 k-mesh) on 16 vCPUs (Intel Xeon)."]}}